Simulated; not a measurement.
{"formula": "SrRh2Zn2", "space_group": "I4/mmm", "property": "relaxed structure and formation energy", "method": {"name": "r²SCAN", "program": "dft", "known_error": "On alloys and other crystals with few anions or none in our tests, it missed measured formation enthalpies by 0.05 eV per atom and volumes by 1.5% on average. Its competing phases and elements may have used any of our builds. Put on one zero, their energies agreed within 0.13 meV per atom in nine of ten, but about one magnetic run in fifty ended in another state."}, "notes": ["A learned potential took the relaxation's first steps, and DFT finished it. No distortion of lower symmetry was looked for, except any that an order of spins or orbitals brings, so the crystal may be unstable against one.", "In our tests the cohesive energies of 22 transition metals missed by 0.4 eV per atom on average, and a compound carries its elements' errors in proportion.", "The states at the Fermi level are averaged over about 0.1 eV.", "The formation energy is relative to fcc Sr (ferromagnetic in r²SCAN, unlike the real metal; the moments lower that metal by about 8 meV per Sr atom), fcc Rh and hcp Zn.", "Our list of phases has no other structure of this formula, so none was compared."], "structure": {"cell": {"a": 4.296, "c": 10.255}, "sites": [["Sr", "2a", 0, 0, 0], ["Rh", "4e", 0, 0, 0.3788], ["Zn", "4d", 0, 0.5, 0.25]], "relaxed_in": "r²SCAN", "before_relaxation": {"source": "a calculated one from the Alexandria database", "space_group": "I4/mmm", "cell": {"a": 4.326, "c": 10.449}, "sites": [["Sr", "2a", 0, 0, 0], ["Rh", "4e", 0, 0, 0.3795], ["Zn", "4d", 0, 0.5, 0.25]]}}, "values": {"formation_energy_eV_per_atom": -0.354, "energy_above_hull_meV_per_atom": 86, "cohesive_energy_eV_per_atom": 3.48, "band_gap_eV": 0.0, "states_at_fermi_level_per_eV_per_atom": 0.41, "unenhanced_sommerfeld_coefficient_mJ_per_K2_per_mol_of_atoms": 0.98, "density_g_per_cm3": 7.44, "volume_Å3_per_atom": 18.92, "magnetic_order": "none", "dimensions_of_bonding": 3, "is_polar": false, "nearest_neighbours_Å": {"Rh–Rh": 2.49, "Rh–Zn": 2.52, "Sr–Rh": 3.28}, "neighbours": {"Sr": "8 Rh at 3.28 Å and 8 Zn at 3.34 Å", "Rh": "1 Rh at 2.49 Å, 4 Zn at 2.52 Å and 4 Sr at 3.28 Å", "Zn": "4 Rh at 2.52 Å, 4 Zn at 3.04 Å and 4 Sr at 3.34 Å"}, "lowest_mixture_of_other_formulas": [{"formula": "Sr3Rh4Zn4", "space_group": "I-43m", "share_of_atoms": 0.733, "formation_energy_eV_per_atom": -0.441, "structure_is_from": "OQMD"}, {"formula": "RhZn", "space_group": "Pm-3m", "share_of_atoms": 0.267, "formation_energy_eV_per_atom": -0.436, "structure_is_from": "the Materials Project"}], "energy_above_that_mixture_meV_per_atom": 86}, "notes_on_the_results": {"notes": ["The hull is built from a list of measured and predicted phases of these elements, in the same method. Most of those were relaxed by a learned potential and then loosely by DFT, which in a few left the potential's cell as it was. Where a further search of such a phase's structure and magnetic order ended lower and lowers the hull, that result counts.", "No lower state came from starting with parallel spins."]}, "run_times": {"relaxation_and_ground_state": ["The learned potential PET-MAD, first guess at the structure, which DFT may not use (5 atoms): 7 s on 4 vCPUs (Intel Xeon).", "r²SCAN single point, 5 runs (5 atoms): from 4 s (400 k-points, light settings) to 12 s (400 k-points, spin-polarised, light settings) on 4 vCPUs, summing to 39 s.", "r²SCAN relaxation, 2 runs (5 atoms): 12 s (400 k-points, 6 steps) and 19 s (972 k-points, 5 steps) on 4 vCPUs (Intel Xeon).", "r²SCAN single point with band energies (5 atoms, 512 k-points, bands at 199 k-points): 18 s on 4 vCPUs (AMD EPYC).", "Together these used 6.3 vCPU-minutes."]}}